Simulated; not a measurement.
{"formula": "V5Si3", "space_group": "I4/mcm", "property": "Bader charges", "method": {"name": "r²SCAN, with Bader's analysis of the density", "program": "our DFT code", "known_error": "In our tests on over 100 crystals, our DFT code's and VASP's mean charges of an element differed by 0.01 e in the median, and by about 0.3 e at most, in perchlorates, where our DFT code's match a calculation with all the electrons."}, "notes": ["Sites are numbered by element in the order of the structure's list, and are given only where an element's atoms differ by 0.05 e or more.", "A Bader charge is not an oxidation state: in a salt it's usually smaller, and in an alloy it also counts how the atoms share the space.", "Our own script averages the atoms' charges, and gives any maximum of the density on a bond between two like atoms of a non-metal or metalloid to those atoms.", "Electrons between the atoms, as in an electride, count as an atom's unless the density has a maximum there.", "The remaining notes are on the crystal's structure and ground state.", "A crystal with this formula and space group has been made, but this one began from another, predicted structure, and needn't have the same arrangement of atoms."], "caution": "The crystal's structure or ground state is in some doubt; see the notes after the results.", "values": {"mean_charges_e": {"V": 0.77, "Si": -1.28}, "charges_of_unlike_sites_e": {"Si1": -1.43, "Si2": -1.2}, "mean_basin_volumes_Å3": {"V": 10.9, "Si": 16.5}}, "structure": {"cell": {"a": 6.162, "c": 10.958}, "sites": [["V", "4c", 0, 0, 0], ["V", "16l", 0.1657, 0.6657, 0.1515], ["Si", "4a", 0, 0, 0.25], ["Si", "8h", 0.3674, 0.8674, 0]], "relaxed_in": "r²SCAN", "starting_structure": "a calculated one from the Alexandria database"}, "ground_state": {"method": "r²SCAN", "program": "our DFT code", "energy_above_hull_meV_per_atom": 35, "magnetic_order": "none"}, "notes_on_the_results": {"notes": ["The remaining notes are on the crystal's structure and ground state.", "The crystal lies 35 meV per atom above another structure of this formula, a measured one (COD 1539602) in space group I4/mcm too but with its atoms arranged differently."]}, "run_times": {"this_property": ["Our DFT code, r²SCAN single point with Bader charges (16 atoms, 432 k-points): 57 s on 4 vCPUs (AMD EPYC)."]}}